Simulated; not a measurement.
{"formula": "Y2C", "space_group": "P-3m1", "property": "altermagnetism and spin splitting", "method": {"name": "r²SCAN+rVV10", "program": "dft", "known_error": "Its classing of a given order agreed with a second analysis for all 137 antiferromagnets in our tests, so it is as sure as the calculated order and structure."}, "caution": "The crystal's structure or ground state is in some doubt; see the notes after the results.", "values": {"is_altermagnet": false, "largest_spin_moment_within_a_sphere_μB": 0.07}, "structure": {"cell": {"a": 3.615, "c": 6.159}, "sites": [["Y", "2d", "1/3", "2/3", 0.2186], ["C", "1a", 0, 0, 0]], "relaxed_in": "r²SCAN+rVV10", "starting_structure": "a calculated one from the Alexandria database"}, "ground_state": {"method": "r²SCAN+rVV10", "program": "dft", "energy_above_hull_meV_per_atom": 22, "magnetic_order": "antiferromagnetic"}, "notes_on_the_results": {"notes": ["In the calculated order, spins are parallel out to 3.61 Å, and opposed in all of the Y–Y pairs at 4.05 Å and in none at 4.97 Å. The real crystal's pattern can be another.", "It isn't an altermagnet, since a translation takes one spin's atoms to the other's, which makes the two spins' bands the same at every k-point. None of the orders that were searched is one.", "The remaining notes are on the crystal's structure and ground state.", "The crystal lies 22 meV per atom above another structure of this formula, a measured one (COD 1531888) in space group R-3m.", "Only some starts reach its moments, and DFT often gives such a metal moments that the real one lacks, so this one's may not be real."]}}